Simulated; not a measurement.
{"material": "ZnO with Mg on 66.7% of the cation sites, as a (0001) film at 0% biaxial strain", "wanted": "its permittivity, stiffness and piezoelectric constants", "series": ["ZnO with n Mg on cation sites, in a cell of 48 formula units, as a film at 0% strain: the number n changes", "ZnO with 32 Mg on cation sites, in a cell of 48 formula units, as a film: the strain changes"], "method": "Plane-wave PAW DFT in our DFT code, at 0 K, in a neutral periodic cell of 48 formula units, Mg32Zn16O48, with a smooth cutoff centred at 570 eV (510 in HSE06). Structures were searched with the learned potential PET-MAD, and relaxed on the forces of r²SCAN+rVV10. The cations are in one fixed quasi-random arrangement. The film is a bulk cell with no surfaces, whose plane is held at this strain from the same composition's stress-free wurtzite phase (positive is tensile). Its height is free. Values in r²SCAN, PBEsol and LDA are each relaxed again in that functional, on its own lattice. Gaps are between the last filled and the first empty level on four k-points that include Γ, after a search for lower electronic states, and HSE06's are on the r²SCAN+rVV10 structures. Optical permittivities and Born charges are by perturbation theory, on k-points that our DFT code refines. The ions' harmonic response, the stiffness and the Berry phases are by finite differences on a shifted 2×2×2 k-mesh.", "definitions": "Permittivities are relative and at fixed strain, stiffnesses are at fixed field, and piezoelectric constants are the proper ones. All are those of one domain, with no part from moving walls, hopping defects or a change of phase. Axis 3 is c, from a cation to the anion that it bonds along c, and the tensors are averaged about it. d33f = e33/C33 and e31f = e31 − e33·C13/C33 are a clamped film's, kt² = e33²/(e33² + ε₀·ε33·C33), and the sound speed is the longitudinal one at open circuit. Stiffnesses are the slopes of the stress in the strained state, and C13 is that of σ3. The effective polar frequency is that at which one vibration with all the Born charges' strength would give the ions' part of the permittivity. The shifts are means along axis 3, for a field or a strain along it, and linearity is tested only there. Coordinations are Hoppe's effective ones.", "known_errors": ["Mean errors of r²SCAN+rVV10 against measurements at room temperature, with marks that were set beforehand: undoped wurtzites' stiffness, 5% on 15 values (mark 10%); undoped wurtzites' piezoelectric constants, 17% on 6 values (mark 20%); undoped wurtzites' static permittivity, 8% on 5 values (mark 15%); d33 in wurtzite alloys other than AlScN, 57% on 4 values (mark 30%), which misses; their gain in d33, 37% on 6 changes with doping (mark 50%); wurtzites' optical permittivity, 12% on 11 values (mark 10%) and 37% on 5 changes with doping (mark 50%), which misses.", "For ZnO and its alloys alone, the sizes were off by these amounts: static permittivity +12 to +18% (2 values); constants e +9 to +43% (3 values); constants d +71 to +122% (2 values); stiffness −19 to +14% (5 values); optical permittivity +13 to +20% (7 values).", "Most alloys' measured values are films' or resonators', and laboratories differ by up to about half, so that error may not all be the method's. Strained films, GaN's piezoelectric constants and hosts other than AlN, GaN and ZnO weren't checked against measurements.", "Against denser k-meshes, in three alloys, the semilocal permittivities, stiffnesses and e33 moved by 0.2% at most, and the shears' e by under 2%.", "In 8 polar cells VASP, along our DFT code's patterns of shifts, differed on average by 12.6% in the ions' part of ε33, 1.2% in e33 and 0.3% in C33.", "In 12 nitride alloys, the standard deviation between two or three quasi-random arrangements was 0 to 8% in e33, 1 to 12% in d33f and 0 to 5% in ε33."], "phases": {"wurtzite": {"static_permittivity_33": {"r²SCAN+rVV10": 7.36, "r²SCAN": 7.4, "PBEsol": 7.95, "LDA": 7.56}, "static_permittivity_11": {"r²SCAN+rVV10": 6.17, "r²SCAN": 6.22, "PBEsol": 6.68, "LDA": 6.37}, "optical_permittivity_33": {"r²SCAN+rVV10": 3.25, "r²SCAN": 3.23, "PBEsol": 3.57, "LDA": 3.5}, "optical_permittivity_11": {"r²SCAN+rVV10": 3.18, "r²SCAN": 3.16, "PBEsol": 3.48, "LDA": 3.42}, "e33_C_per_m2": {"r²SCAN+rVV10": 1.66, "r²SCAN": 1.6, "PBEsol": 1.61, "LDA": 1.7}, "e31_C_per_m2": {"r²SCAN+rVV10": -0.68, "r²SCAN": -0.65, "PBEsol": -0.66, "LDA": -0.7}, "e15_C_per_m2": {"r²SCAN+rVV10": -0.44, "r²SCAN": -0.43, "PBEsol": -0.43, "LDA": -0.46}, "d33f_pm_per_V": {"r²SCAN+rVV10": 10.09, "r²SCAN": 9.56, "PBEsol": 10.29, "LDA": 10.23}, "e31f_C_per_m2": {"r²SCAN+rVV10": -1.73, "r²SCAN": -1.61, "PBEsol": -1.66, "LDA": -1.81}, "thickness_coupling_kt2_percent": {"r²SCAN+rVV10": 20.4, "r²SCAN": 18.9, "PBEsol": 19.1, "LDA": 20.6}, "C33_GPa": {"r²SCAN+rVV10": 164, "r²SCAN": 167, "PBEsol": 157, "LDA": 166}, "C11_GPa": {"r²SCAN+rVV10": 206, "r²SCAN": 205, "PBEsol": 193, "LDA": 208}, "C12_GPa": {"r²SCAN+rVV10": 115, "r²SCAN": 111, "PBEsol": 107, "LDA": 119}, "C13_GPa": {"r²SCAN+rVV10": 104, "r²SCAN": 100, "PBEsol": 97, "LDA": 108}, "C44_GPa": {"r²SCAN+rVV10": 51, "r²SCAN": 52, "PBEsol": 48, "LDA": 50}, "sound_speed_along_c_km_per_s": {"r²SCAN+rVV10": 7.35, "r²SCAN": 7.36, "PBEsol": 7.15, "LDA": 7.3}, "gap_eV": {"r²SCAN+rVV10": 2.92, "r²SCAN": 2.96, "PBEsol": 2.29, "LDA": 2.44, "HSE06": 4.13}, "lattice_constants_A": {"r²SCAN+rVV10": [3.257, 5.102], "r²SCAN": [3.263, 5.12], "PBEsol": [3.267, 5.124], "LDA": [3.229, 5.059]}, "what_explains_them_in_r²SCAN+rVV10": {"c_over_a": 1.566, "mean_u": 0.388, "least_and_most_buckling_of_a_column_A": [0.56, 0.58], "volume_per_cation_site_A3": 23.44, "density_g_per_cm3": 3.825, "by_element": {"Mg": {"coordination": 4.0, "bond_A": 1.965, "bader_charge_e": 1.73, "born_charge_11_33_e": [1.85, 1.93], "shift_against_O_pm_per_MV_per_cm": 0.26, "shift_against_O_pm_per_percent_of_strain": 1.51}, "Zn": {"coordination": 4.0, "bond_A": 1.976, "bader_charge_e": 1.27, "born_charge_11_33_e": [1.95, 1.99], "shift_against_O_pm_per_MV_per_cm": 0.29, "shift_against_O_pm_per_percent_of_strain": 1.32}, "O": {"coordination": 4.0, "bond_A": 1.969, "bader_charge_e": -1.58, "born_charge_11_33_e": [-1.88, -1.95]}}, "mean_stress_in_the_plane_GPa": 0.0, "effective_polar_frequency_11_33_per_cm": [486, 431], "ions'_part_of_the_permittivity_33": {"linear": 4.1, "between fields of ±1 MV/cm": 4.1}, "with_the_ions_clamped": {"e33_C_per_m2": -0.29, "C33_GPa": 271}, "ions'_part_of_e33_C_per_m2": {"linear": 1.95, "between strains of ±0.5%": 1.94}}}}, "changes": {"from": "ZnO with Mg on 66.7% of the cation sites, stress-free", "the wurtzite phase's static permittivity along c": {"r²SCAN+rVV10": 0.0, "r²SCAN": 0.0, "PBEsol": 0.0, "LDA": 0.0, "methods_agree_on_the_sign": "too close to tell"}, "the wurtzite phase's e33, in C/m²": {"r²SCAN+rVV10": 0.0, "r²SCAN": 0.01, "PBEsol": 0.0, "LDA": 0.0, "methods_agree_on_the_sign": "too close to tell"}, "the wurtzite phase's d33 with its plane clamped, in pm/V": {"r²SCAN+rVV10": -0.04, "r²SCAN": 0.06, "PBEsol": 0.0, "LDA": 0.02, "methods_agree_on_the_sign": "too close to tell"}, "the wurtzite phase's thickness coupling kt², in %": {"r²SCAN+rVV10": -0.1, "r²SCAN": 0.2, "PBEsol": 0.0, "LDA": 0.0, "methods_agree_on_the_sign": "too close to tell"}, "the wurtzite phase's C33, in GPa": {"r²SCAN+rVV10": 0, "r²SCAN": 0, "PBEsol": 0, "LDA": 0, "methods_agree_on_the_sign": "too close to tell"}}, "r²SCAN+rVV10_structure_of_the_wurtzite_phase": {"cell_A": [[9.772, 0.0, 0.0], [0.0, 11.284, 0.0], [0.0, 0.0, 10.205]], "fractional_positions": {"Mg": "0.9988 0.9996 0.0004; 0.9994 0.1674 0.2493; 0.1669 0.4169 0.2478; 0.0001 0.0008 0.5006; 0.9991 0.1688 0.7493; 0.9996 0.5000 0.9983; 0.1663 0.7497 0.9999; 0.1657 0.9158 0.2511; 0.9993 0.4981 0.5004; 0.1658 0.7501 0.4998; 0.1655 0.9173 0.7507; 0.3335 0.9995 0.0006; 0.5007 0.2507 0.9993; 0.3346 0.1674 0.2498; 0.5000 0.4154 0.2500; 0.3326 0.0010 0.5004; 0.3330 0.1667 0.7494; 0.5020 0.4173 0.7505; 0.3346 0.5006 0.0007; 0.4987 0.7508 0.9998; 0.3333 0.6662 0.2517; 0.3327 0.4986 0.5005; 0.5017 0.7491 0.5004; 0.3325 0.6657 0.7506; 0.4992 0.9171 0.7491; 0.6674 0.9976 0.9982; 0.6661 0.1657 0.2485; 0.8334 0.4166 0.2473; 0.8352 0.7502 0.9971; 0.6683 0.6685 0.2486; 0.6686 0.4994 0.4985; 0.8344 0.9176 0.7480", "Zn": "0.1674 0.2492 0.0007; 0.1664 0.2525 0.4994; 0.1683 0.4159 0.7520; 0.9999 0.6663 0.2498; 0.0011 0.6662 0.7502; 0.5006 0.2508 0.5018; 0.5002 0.9164 0.2512; 0.8331 0.2492 0.0007; 0.6659 0.0007 0.5011; 0.8327 0.2515 0.4991; 0.6670 0.1673 0.7506; 0.8315 0.4178 0.7517; 0.6650 0.5002 0.0024; 0.8333 0.9161 0.2512; 0.8323 0.7478 0.5000; 0.6661 0.6660 0.7517", "O": "0.0005 0.0007 0.1942; 0.1669 0.2496 0.1954; 0.9998 0.1665 0.4431; 0.1663 0.4184 0.4411; 0.0002 0.0018 0.6940; 0.1667 0.2499 0.6941; 0.0001 0.1660 0.9429; 0.1675 0.4173 0.9468; 0.0000 0.4991 0.1918; 0.1679 0.7500 0.1940; 0.0003 0.6651 0.4449; 0.1662 0.9169 0.4447; 0.0004 0.4989 0.6940; 0.1676 0.7509 0.6937; 0.0009 0.6660 0.9443; 0.1662 0.9167 0.9449; 0.3321 0.0003 0.1948; 0.5004 0.2498 0.1922; 0.3336 0.1670 0.4437; 0.5004 0.4175 0.4440; 0.3324 0.0002 0.6941; 0.4996 0.2508 0.6967; 0.3348 0.1660 0.9433; 0.4994 0.4167 0.9435; 0.3343 0.5000 0.1943; 0.4996 0.7492 0.1938; 0.3335 0.6662 0.4456; 0.4988 0.9163 0.4468; 0.3350 0.4997 0.6942; 0.4988 0.7500 0.6942; 0.3329 0.6667 0.9442; 0.4994 0.9166 0.9423; 0.6667 0.9994 0.1918; 0.8328 0.2497 0.1950; 0.6663 0.1666 0.4418; 0.8339 0.4173 0.4406; 0.6666 0.9999 0.6960; 0.8328 0.2513 0.6936; 0.6662 0.1652 0.9460; 0.8325 0.4169 0.9460; 0.6661 0.5007 0.1973; 0.8341 0.7504 0.1906; 0.6661 0.6657 0.4415; 0.8336 0.9164 0.4465; 0.6664 0.5005 0.6914; 0.8332 0.7501 0.6955; 0.6664 0.6675 0.9468; 0.8341 0.9163 0.9411"}}, "run_times": ["one phase's search with PET-MAD, and its r²SCAN+rVV10 relaxations in our DFT code (96 atoms): 117 s on 4 vCPUs (AMD EPYC).", "one phase's search with PET-MAD, and its r²SCAN+rVV10 relaxations in our DFT code (96 atoms): 112 s on 8 vCPUs (AMD EPYC).", "one phase's r²SCAN+rVV10 relaxations in our DFT code as a clamped film, with starts and steps from PET-MAD (96 atoms): 103 s on 8 vCPUs (AMD EPYC).", "r²SCAN+rVV10 relaxations and responses to fields and strains, for 1 phase, in our DFT code (96 atoms): 127 s on one H200.", "the phases relaxed again in r²SCAN, in our DFT code, with steps from PET-MAD (96 atoms): 81 s on 8 vCPUs (AMD EPYC).", "r²SCAN relaxations and responses to fields and strains, for 1 phase, in our DFT code (96 atoms): 62 s on one H200.", "the phases relaxed again in PBEsol, in our DFT code, with steps from PET-MAD (96 atoms): 91 s on 8 vCPUs (AMD EPYC).", "PBEsol relaxations and responses to fields and strains, for 1 phase, in our DFT code (96 atoms): 59 s on one H200.", "the phases relaxed again in LDA, in our DFT code, with steps from PET-MAD (96 atoms): 71 s on 8 vCPUs (AMD EPYC).", "LDA relaxations and responses to fields and strains, for 1 phase, in our DFT code (96 atoms): 64 s on one H200.", "HSE06 single points in our DFT code, with a search for lower electronic states (96 atoms): 16 s on one H200."]}